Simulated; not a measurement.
{"formula": "CaSn2O3", "space_group": "Pnma", "property": "Seebeck coefficient against doping and temperature", "of": {"carriers": "electrons"}, "method": {"name": "Boltzmann equation at a constant relaxation time, on r²SCAN's bands with spin–orbit coupling and without rVV10", "program": "The DFT code and BoltzTraP2 26.3.1", "known_error": "In our only tests with gaps over 1 eV in r²SCAN, on three oxides and TiCoSb, whose gaps reach 2.2 eV, it fell short of all 14 measured coefficients, typically by a third. Our checks add no k-points between the lines that a note describes, so a value can occasionally be off by several times what they show, above all where many bands cross near an edge, as in a supercell."}, "notes": ["Each mass is that of one parabolic band with as many electrons and the same conductivity or Seebeck coefficient.", "The values without an axis are for grains of all orientations side by side.", "While one sign of carrier conducts, the coefficient depends on how the relaxation time changes with energy, and not on its length. The second set of values has scattering in proportion to the density of states, which in doped crystals missed measurements by more, nearly always falling short, and sometimes had the wrong sign.", "The highest power factor is sought among the dopings of 10¹⁷ to 10²¹ per cm³ that give the coefficient the carriers' own sign, and leave the Fermi level within 0.5 eV of the gap.", "Doping only moves the Fermi level in the static crystal's bands, which is crude at 10²¹ per cm³. Phonon drag and polarons are left out, and whether the crystal can be so doped or so heated isn't calculated.", "The remaining notes are on the crystal's structure and ground state.", "The gap in r²SCAN+rVV10 is typically 20 to 30% too narrow, by our tests."], "caution": "Some of these results are doubtful; see the notes after them.", "structure": {"cell": {"a": 5.722, "b": 13.943, "c": 5.387}, "sites": [["Ca", "4c", 0.2269, 0.25, 0.0368], ["Sn", "8d", 0.2339, 0.6029, 0.0032], ["O", "4c", 0.3175, 0.25, 0.6193], ["O", "8d", 0.0074, 0.6429, 0.7196]], "relaxed_in": "r²SCAN+rVV10", "starting_structure": "a calculated one from the Open Quantum Materials Database"}, "values": {"net_doping_per_cm3": [1e+18, 1e+19, 1e+20, 1e+21], "seebeck_coefficient_microvolt_per_K": {"300 K": [-433, -239, -80, null], "600 K": [-518, -321, -139, -39], "900 K": [-568, -371, -182, -58]}, "seebeck_coefficient_with_scattering_by_density_of_states_microvolt_per_K": {"300 K": [-393, -202, -56, null], "600 K": [-476, -280, -104, 35], "900 K": [-522, -325, -138, 23]}, "seebeck_coefficient_by_axis_microvolt_per_K": {"a": {"300 K": [-431, -237, -78, null], "600 K": [-515, -318, -136, -30], "900 K": [-564, -367, -178, -48]}, "b": {"300 K": [-432, -239, -81, null], "600 K": [-517, -321, -138, -48], "900 K": [-568, -371, -182, -70]}, "c": {"300 K": [-441, -247, -86, null], "600 K": [-529, -332, -148, -52], "900 K": [-581, -384, -194, -73]}}, "conductivity_over_relaxation_time_1e18_per_ohm_m_s": {"300 K": [0.055, 0.55, 5.4, null], "600 K": [0.054, 0.54, 5.3, 35], "900 K": [0.052, 0.51, 5.0, 32]}, "conductivity_over_relaxation_time_by_axis_1e18_per_ohm_m_s": {"a": {"300 K": [0.11, 1.0, 10, null], "600 K": [0.1, 1.0, 9.7, 60], "900 K": [0.096, 0.95, 9.1, 54]}, "b": {"300 K": [0.031, 0.31, 3.1, null], "600 K": [0.03, 0.3, 3.0, 21], "900 K": [0.029, 0.29, 2.8, 19]}, "c": {"300 K": [0.028, 0.28, 3.1, null], "600 K": [0.03, 0.3, 3.1, 26], "900 K": [0.03, 0.3, 3.0, 23]}}, "undoped_seebeck_coefficient_microvolt_per_K": {"900 K": -466}, "undoped_seebeck_coefficient_with_scattering_by_density_of_states_microvolt_per_K": {"900 K": -928}, "undoped_seebeck_coefficient_by_axis_microvolt_per_K": {"a": {"900 K": -825}, "b": {"900 K": 198}, "c": {"900 K": -597}}, "undoped_conductivity_over_relaxation_time_1e18_per_ohm_m_s": {"900 K": 0.00023}, "undoped_conductivity_over_relaxation_time_by_axis_1e18_per_ohm_m_s": {"a": {"900 K": 0.00034}, "b": {"900 K": 0.00021}, "c": {"900 K": 0.00012}}, "undoped_carriers_of_each_sign_per_cm3": {"900 K": 3200000000000000.0}, "fermi_level_above_the_conduction_band_bottom_eV": {"300 K": [-0.07, 0.0, 0.12, null], "600 K": [-0.18, -0.06, 0.1, 0.49], "900 K": [-0.32, -0.14, 0.07, 0.46]}, "conductivity_mass_in_electron_masses": {"300 K": [0.51, 0.51, 0.52, null], "600 K": [0.52, 0.52, 0.54, 0.8], "900 K": [0.55, 0.55, 0.56, 0.88]}, "seebeck_mass_in_electron_masses": {"300 K": [0.62, 0.62, 0.6, null], "600 K": [0.6, 0.6, 0.59, 0.65], "900 K": [0.6, 0.6, 0.59, 0.66]}, "highest_power_factor_over_relaxation_time_1e10_W_per_m_K2_s": {"300 K": 4.0, "600 K": 10, "900 K": 17}, "doping_at_that_power_factor_per_cm3": {"300 K": 4e+19, "600 K": 9e+19, "900 K": 2e+20}, "seebeck_coefficient_at_that_power_factor_microvolt_per_K": {"300 K": -138, "600 K": -144, "900 K": -149}, "gap_of_these_bands_eV": 1.71}, "ground_state": {"method": "r²SCAN+rVV10", "program": "dft", "energy_above_hull_meV_per_atom": 114, "magnetic_order": "none"}, "notes_on_the_results": {"notes": ["The bands have a gap of 1.71 eV, against a gap of 1.72 eV without spin–orbit coupling.", "The sums count the calculated bands' states within 1.2 eV of the band edges, with BoltzTraP2's limit on the Fermi function's argument (fd._FD_XMAX) set to 60. For the second set, our script finds the mean squared velocity at each energy in bins of 0.005 meV, on up to eight randomly shifted k-meshes.", "BoltzTraP2 interpolated the bands from 972 k-points that symmetry leaves distinct, and misses further points near the edges by about 1 meV. The crystal's lattice planes lie up to 13.9 Å apart, so each k-point near a band edge was put on a line of 16 across the zone, at right angles to those planes. As a check, the sums were repeated with lines of half as many, and with a Fourier series that is smoother from one line to the next, each time with other random shifts. That changes the given tables of Seebeck coefficients and conductivities by 5% or less, with a coefficient's size taken as at least 86 μV/K and at most 500.", "The undoped values hang on the gap, and the coefficient above all on the assumption that electrons and holes have the same relaxation time. At 900 K they hold only for a perfect crystal, since a real one's defects can outnumber so few carriers. At 300 and 600 K so few carriers cross the gap that they aren't given.", "A null Seebeck coefficient at one doping is where the Fermi level would lie over 0.5 eV beyond the gap, which wasn't calculated."]}, "run_times": {"this_property": ["r²SCAN single point (24 atoms, 24 k-points): 25 s on 4 vCPUs (AMD EPYC).", "r²SCAN single point (24 atoms, 100 k-points): 12 s on 16 vCPUs (AMD EPYC).", "r²SCAN single point with band energies (24 atoms, 24 k-points, bands at 61 k-points): 16 s on 16 vCPUs (AMD EPYC).", "r²SCAN single point with band energies, 2 runs (24 atoms, 24 k-points): 28 s (bands at 8 k-points) and 33 s (bands at 13 k-points) on 4 vCPUs (AMD EPYC).", "r²SCAN+SOC single point with band energies, 3 runs (24 atoms, 24 k-points): from 38 s (bands at 27 k-points) to 1.8 min (bands at 134 k-points) on 16 vCPUs (AMD EPYC), summing to 4.0 min.", "r²SCAN+SOC single point with band energies, 4 runs (24 atoms, 24 k-points): from 96 s to 5.4 min (both of those: bands at 180 k-points) on 16 vCPUs (Intel Xeon), summing to 13 min.", "BoltzTraP2, band interpolation and Boltzmann transport, 3 runs (24 atoms, 10 bands): from 14 s (510 irreducible k-points) to 28 s (972 irreducible k-points) on 4 vCPUs (Intel Xeon), summing to 65 s.", "Together these used 4.8 vCPU-hours."]}}